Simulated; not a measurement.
{"material": "amorphous Tm₀.₉Hf₀.₁O₁.₅₅ on 4H-SiC", "family": "amorphous insulators on GaN and silicon carbide", "design": {"channel": "4H-SiC", "host": "Tm", "guest": "Hf", "share": 0.1, "nitrogen": 0}, "what": "one periodic stack of amorphous Tm₀.₉Hf₀.₁O₁.₅₅ and 4H-SiC(0001), with two interfaces", "formula": "Hf4Tm32C120H24O68Si120", "method": "Quenched from the melt with the learned potential PET-MAD, and partly relaxed in r²SCAN (our DFT code) with the channel's inner planes held. The barriers use this stack's line-up, HSE06 edges for the channel, and dielectric-dependent PBE0 edges for the vibrating glass. The channel is two mirrored halves, whose backs are capped with hydrogen and face each other across a gap.", "check_against_measurements": {"summary": "Barriers for holes were compared with 18 photoemission values from three groups, mostly of simple oxides on GaN. A change of insulator within one group's values was 0.63 eV off, against 1.03 eV for predicting no change, but among the metal oxides alone it was hardly better than predicting no change. Barriers for electrons failed the same check (1.6 eV off, no better than no change), and oxynitrides, the interface's own dipole and the other properties are unchecked.", "properties": {"barrier for holes": {"bar": "missed, with an error in a change of 0.63 eV, where 0.5 was allowed and predicting no change gives 1.03", "least_change_taken_as_resolved": "0.65 eV"}}, "failed": {"barrier for electrons": "an error in a change of 1.63 eV, against a bar of 0.50 and 1.60 for predicting no change"}}, "known_limit": "Against 12 measured cases on GaN and SiC, ten of this method's conduction edges were within about 0.8 eV, as often high as low. MgO's was about 3 eV too low, and that of an oxide of Al and Ti 1.5 eV too high. So a change in the barrier for electrons between insulators was no better than predicting none. Where our DFT code holds a lanthanide's 4f shell in the core, it uses pslibrary's PAW files with an added f projector. That projector was set by agreement with VASP, so a repeat in VASP isn't wholly independent.", "caveats": ["The learned potential treated Tm as Lu. DFT has Tm with its 4f shell in the core, so the edges leave out any 4f levels.", "By our own rule, a cell is partly crystallised if its cations' strongest Bragg peak is over half a perfect crystal's. Glassy ones have 0.15 to 0.4 of it, and some lie between.", "The hybrid's gaps of these glasses can miss those of real films by about 2 eV either way. Silica's is 9.9 eV against a measured 8.9 (Afanas'ev and Stesmans, 2000), and MgO's barriers on GaN are 2.3 eV for holes and 0.1 for electrons, against a measured 1.2 and 2.8 (Supardan and colleagues, 2019)."], "quench_ps": 13.8, "partly_crystallised": false, "strongest_bragg_peak_of_the_cations": 0.339, "barriers_ev": {"electrons": 0.092, "holes": 2.639}, "r2scan_gap_at_one_k_point_ev": 2.611, "largest_force_left_ev_angstrom": 0.117, "structure_from_learned_potential": {"lattice_angstrom": [[9.228, 5.328, 0.0], [-9.228, 5.328, 0.0], [0.0, 0.0, 44.368]], "sites_fractional": [["Si", 0.0026, 0.5013, 0.6189], ["Si", 0.17, 0.8347, 0.6179], ["Si", 0.996, 0.9977, 0.618], ["Si", 0.163, 0.3311, 0.6172], ["Si", 0.3363, 0.6695, 0.6181], ["Si", 0.3299, 0.1674, 0.618], ["Si", 0.5027, 0.5063, 0.6175], ["Si", 0.6683, 0.8355, 0.6172], ["Si", 0.503, 0.0034, 0.6168], ["Si", 0.6648, 0.3367, 0.6172], ["Si", 0.8364, 0.6681, 0.6175], ["Si", 0.8308, 0.1673, 0.618], ["C", 0.1678, 0.6673, 0.604], ["C", 0.3344, 0.0029, 0.6039], ["C", 0.1643, 0.1654, 0.6036], ["C", 0.3328, 0.5003, 0.604], ["C", 0.5013, 0.835, 0.6033], ["C", 0.497, 0.3351, 0.6039], ["C", 0.6699, 0.6693, 0.6032], ["C", 0.8327, 0.0019, 0.6033], ["C", 0.6669, 0.1705, 0.603], ["C", 0.8356, 0.5012, 0.604], ["C", 0.0021, 0.834, 0.6037], ["C", 0.9984, 0.3343, 0.6038], ["Si", 0.1666, 0.6664, 0.5612], ["Si", 0.3333, 0.0006, 0.561], ["Si", 0.1662, 0.1663, 0.561], ["Si", 0.3331, 0.5, 0.5612], ["Si", 0.5001, 0.8335, 0.5609], ["Si", 0.499, 0.3334, 0.5611], ["Si", 0.6673, 0.6672, 0.5608], ["Si", 0.8332, 0.0005, 0.5609], ["Si", 0.6669, 0.1674, 0.5608], ["Si", 0.8341, 0.5002, 0.5611], ["Si", 0.0003, 0.8334, 0.5611], ["Si", 0.9995, 0.3336, 0.5611], ["C", 0.1667, 0.5, 0.5468], ["C", 0.3333, 0.8333, 0.5468], ["C", 0.1667, 1.0, 0.5468], ["C", 0.3333, 0.3333, 0.5468], ["C", 0.5, 0.6667, 0.5468], ["C", 0.5, 0.1667, 0.5468], ["C", 0.6667, 0.5, 0.5468], ["C", 0.8333, 0.8333, 0.5468], ["C", 0.6667, 1.0, 0.5468], ["C", 0.8333, 0.3333, 0.5468], ["C", 0.0, 0.6667, 0.5468], ["C", 0.0, 0.1667, 0.5468], ["Si", 0.1667, 0.5, 0.5042], ["Si", 0.3333, 0.8333, 0.5042], ["Si", 0.1667, 1.0, 0.5042], ["Si", 0.3333, 0.3333, 0.5042], ["Si", 0.5, 0.6667, 0.5042], ["Si", 0.5, 0.1667, 0.5042], ["Si", 0.6667, 0.5, 0.5042], ["Si", 0.8333, 0.8333, 0.5042], ["Si", 0.6667, 1.0, 0.5042], ["Si", 0.8333, 0.3333, 0.5042], ["Si", 0.0, 0.6667, 0.5042], ["Si", 0.0, 0.1667, 0.5042], ["C", 0.1667, 0.6667, 0.4899], ["C", 0.3333, 0.0, 0.4899], ["C", 0.1667, 0.1667, 0.4899], ["C", 0.3333, 0.5, 0.4899], ["C", 0.5, 0.8333, 0.4899], ["C", 0.5, 0.3333, 0.4899], ["C", 0.6667, 0.6667, 0.4899], ["C", 0.8333, 0.0, 0.4899], ["C", 0.6667, 0.1667, 0.4899], ["C", 0.8333, 0.5, 0.4899], ["C", 0.0, 0.8333, 0.4899], ["C", 0.0, 0.3333, 0.4899], ["Si", 0.1667, 0.6667, 0.4474], ["Si", 0.3333, 0.0, 0.4474], ["Si", 0.1667, 0.1667, 0.4474], ["Si", 0.3333, 0.5, 0.4474], ["Si", 0.5, 0.8333, 0.4474], ["Si", 0.5, 0.3333, 0.4474], ["Si", 0.6667, 0.6667, 0.4474], ["Si", 0.8333, 0.0, 0.4474], ["Si", 0.6667, 0.1667, 0.4474], ["Si", 0.8333, 0.5, 0.4474], ["Si", 0.0, 0.8333, 0.4474], ["Si", 0.0, 0.3333, 0.4474], ["C", 1.0, 0.5, 0.4333], ["C", 0.1667, 0.8333, 0.4333], ["C", 0.0, 0.0, 0.4333], ["C", 0.1667, 0.3333, 0.4333], ["C", 0.3333, 0.6667, 0.4333], ["C", 0.3333, 0.1667, 0.4333], ["C", 0.5, 0.5, 0.4333], ["C", 0.6667, 0.8333, 0.4333], ["C", 0.5, 1.0, 0.4333], ["C", 0.6667, 0.3333, 0.4333], ["C", 0.8333, 0.6667, 0.4333], ["C", 0.8333, 0.1667, 0.4333], ["Si", 1.0, 0.5, 0.3907], ["Si", 0.1667, 0.8333, 0.3907], ["Si", 0.0, 0.0, 0.3907], ["Si", 0.1667, 0.3333, 0.3907], ["Si", 0.3333, 0.6667, 0.3907], ["Si", 0.3333, 0.1667, 0.3907], ["Si", 0.5, 0.5, 0.3907], ["Si", 0.6667, 0.8333, 0.3907], ["Si", 0.5, 1.0, 0.3907], ["Si", 0.6667, 0.3333, 0.3907], ["Si", 0.8333, 0.6667, 0.3907], ["Si", 0.8333, 0.1667, 0.3907], ["C", 0.1667, 0.6667, 0.3764], ["C", 0.3333, 0.0, 0.3764], ["C", 0.1667, 0.1667, 0.3764], ["C", 0.3333, 0.5, 0.3764], ["C", 0.5, 0.8333, 0.3764], ["C", 0.5, 0.3333, 0.3764], ["C", 0.6667, 0.6667, 0.3764], ["C", 0.8333, 0.0, 0.3764], ["C", 0.6667, 0.1667, 0.3764], ["C", 0.8333, 0.5, 0.3764], ["C", 0.0, 0.8333, 0.3764], ["C", 0.0, 0.3333, 0.3764], ["H", 0.1667, 0.6667, 0.3523], ["H", 0.3333, 0.0, 0.3523], ["H", 0.1667, 0.1667, 0.3523], ["H", 0.3333, 0.5, 0.3523], ["H", 0.5, 0.8333, 0.3523], ["H", 0.5, 0.3333, 0.3523], ["H", 0.6667, 0.6667, 0.3523], ["H", 0.8333, 0.0, 0.3523], ["H", 0.6667, 0.1667, 0.3523], ["H", 0.8333, 0.5, 0.3523], ["H", 0.0, 0.8333, 0.3523], ["H", 0.0, 0.3333, 0.3523], ["Si", 0.999, 0.5024, 0.0005], ["Si", 0.1622, 0.8352, 0.9996], ["Si", 0.9987, 0.0036, 0.0004], ["Si", 0.1671, 0.3371, 0.0001], ["Si", 0.3309, 0.6705, 0.9992], ["Si", 0.3303, 0.1675, 0.0002], ["Si", 0.501, 0.5067, 0.9996], ["Si", 0.6695, 0.8369, 0.9982], ["Si", 0.4998, 0.0021, 0.0011], ["Si", 0.6704, 0.337, 0.0017], ["Si", 0.8339, 0.6686, 0.0005], ["Si", 0.8358, 0.1703, 0.9994], ["C", 0.1651, 0.6695, 0.0142], ["C", 0.3317, 0.0015, 0.014], ["C", 0.1664, 0.1698, 0.0143], ["C", 0.3333, 0.5044, 0.0136], ["C", 0.5005, 0.8346, 0.0133], ["C", 0.5, 0.3357, 0.0134], ["C", 0.6679, 0.67, 0.0139], ["C", 0.8328, 0.0031, 0.0142], ["C", 0.6674, 0.1687, 0.0144], ["C", 0.8343, 0.5032, 0.015], ["C", 0.9982, 0.8361, 0.0144], ["C", 0.0008, 0.3366, 0.0142], ["Si", 0.1665, 0.6671, 0.0566], ["Si", 0.3328, 0.0001, 0.0567], ["Si", 0.1665, 0.1672, 0.0568], ["Si", 0.3333, 0.501, 0.0565], ["Si", 0.5002, 0.8332, 0.0563], ["Si", 0.4998, 0.3337, 0.0565], ["Si", 0.667, 0.6676, 0.0565], ["Si", 0.833, 0.0003, 0.0565], ["Si", 0.6669, 0.1668, 0.0569], ["Si", 0.8337, 0.5008, 0.0572], ["Si", 0.9995, 0.8337, 0.0568], ["Si", 0.0002, 0.3338, 0.0567], ["C", 0.1667, 0.5, 0.0708], ["C", 0.3333, 0.8333, 0.0708], ["C", 0.1667, 1.0, 0.0708], ["C", 0.3333, 0.3333, 0.0708], ["C", 0.5, 0.6667, 0.0708], ["C", 0.5, 0.1667, 0.0708], ["C", 0.6667, 0.5, 0.0708], ["C", 0.8333, 0.8333, 0.0708], ["C", 0.6667, 1.0, 0.0708], ["C", 0.8333, 0.3333, 0.0708], ["C", 0.0, 0.6667, 0.0708], ["C", 0.0, 0.1667, 0.0708], ["Si", 0.1667, 0.5, 0.1135], ["Si", 0.3333, 0.8333, 0.1135], ["Si", 0.1667, 1.0, 0.1135], ["Si", 0.3333, 0.3333, 0.1135], ["Si", 0.5, 0.6667, 0.1135], ["Si", 0.5, 0.1667, 0.1135], ["Si", 0.6667, 0.5, 0.1135], ["Si", 0.8333, 0.8333, 0.1135], ["Si", 0.6667, 1.0, 0.1135], ["Si", 0.8333, 0.3333, 0.1135], ["Si", 0.0, 0.6667, 0.1135], ["Si", 0.0, 0.1667, 0.1135], ["C", 0.1667, 0.6667, 0.1277], ["C", 0.3333, 0.0, 0.1277], ["C", 0.1667, 0.1667, 0.1277], ["C", 0.3333, 0.5, 0.1277], ["C", 0.5, 0.8333, 0.1277], ["C", 0.5, 0.3333, 0.1277], ["C", 0.6667, 0.6667, 0.1277], ["C", 0.8333, 0.0, 0.1277], ["C", 0.6667, 0.1667, 0.1277], ["C", 0.8333, 0.5, 0.1277], ["C", 0.0, 0.8333, 0.1277], ["C", 0.0, 0.3333, 0.1277], ["Si", 0.1667, 0.6667, 0.1703], ["Si", 0.3333, 0.0, 0.1703], ["Si", 0.1667, 0.1667, 0.1703], ["Si", 0.3333, 0.5, 0.1703], ["Si", 0.5, 0.8333, 0.1703], ["Si", 0.5, 0.3333, 0.1703], ["Si", 0.6667, 0.6667, 0.1703], ["Si", 0.8333, 0.0, 0.1703], ["Si", 0.6667, 0.1667, 0.1703], ["Si", 0.8333, 0.5, 0.1703], ["Si", 0.0, 0.8333, 0.1703], ["Si", 0.0, 0.3333, 0.1703], ["C", 1.0, 0.5, 0.1843], ["C", 0.1667, 0.8333, 0.1843], ["C", 0.0, 0.0, 0.1843], ["C", 0.1667, 0.3333, 0.1843], ["C", 0.3333, 0.6667, 0.1843], ["C", 0.3333, 0.1667, 0.1843], ["C", 0.5, 0.5, 0.1843], ["C", 0.6667, 0.8333, 0.1843], ["C", 0.5, 1.0, 0.1843], ["C", 0.6667, 0.3333, 0.1843], ["C", 0.8333, 0.6667, 0.1843], ["C", 0.8333, 0.1667, 0.1843], ["Si", 1.0, 0.5, 0.227], ["Si", 0.1667, 0.8333, 0.227], ["Si", 0.0, 0.0, 0.227], ["Si", 0.1667, 0.3333, 0.227], ["Si", 0.3333, 0.6667, 0.227], ["Si", 0.3333, 0.1667, 0.227], ["Si", 0.5, 0.5, 0.227], ["Si", 0.6667, 0.8333, 0.227], ["Si", 0.5, 1.0, 0.227], ["Si", 0.6667, 0.3333, 0.227], ["Si", 0.8333, 0.6667, 0.227], ["Si", 0.8333, 0.1667, 0.227], ["C", 0.1667, 0.6667, 0.2412], ["C", 0.3333, 0.0, 0.2412], ["C", 0.1667, 0.1667, 0.2412], ["C", 0.3333, 0.5, 0.2412], ["C", 0.5, 0.8333, 0.2412], ["C", 0.5, 0.3333, 0.2412], ["C", 0.6667, 0.6667, 0.2412], ["C", 0.8333, 0.0, 0.2412], ["C", 0.6667, 0.1667, 0.2412], ["C", 0.8333, 0.5, 0.2412], ["C", 0.0, 0.8333, 0.2412], ["C", 0.0, 0.3333, 0.2412], ["H", 0.1667, 0.6667, 0.2653], ["H", 0.3333, 0.0, 0.2653], ["H", 0.1667, 0.1667, 0.2653], ["H", 0.3333, 0.5, 0.2653], ["H", 0.5, 0.8333, 0.2653], ["H", 0.5, 0.3333, 0.2653], ["H", 0.6667, 0.6667, 0.2653], ["H", 0.8333, 0.0, 0.2653], ["H", 0.6667, 0.1667, 0.2653], ["H", 0.8333, 0.5, 0.2653], ["H", 0.0, 0.8333, 0.2653], ["H", 0.0, 0.3333, 0.2653], ["Tm", 0.7902, 0.4296, 0.8114], ["O", 0.8433, 0.6691, 0.6549], ["O", 0.2301, 0.5183, 0.8399], ["O", 0.1804, 0.835, 0.6549], ["O", 0.0351, 0.5603, 0.7971], ["Tm", 0.5062, 0.2161, 0.8715], ["O", 0.3695, 0.7904, 0.7923], ["O", 0.1571, 0.8375, 0.9632], ["O", 0.7846, 0.6371, 0.9057], ["O", 0.4519, 0.5902, 0.767], ["Tm", 0.6964, 0.6248, 0.8583], ["O", 0.13, 0.7892, 0.8477], ["O", 0.0237, 0.3419, 0.7623], ["O", 0.4874, 0.5848, 0.8632], ["Tm", 0.691, 0.6899, 0.6856], ["O", 0.6733, 0.3257, 0.9095], ["O", 0.7775, 0.1471, 0.714], ["O", 0.9115, 0.14, 0.8256], ["O", 0.6605, 0.6711, 0.8094], ["O", 0.0367, 0.9788, 0.9057], ["O", 0.3762, 0.043, 0.814], ["O", 0.5101, 0.0072, 0.6535], ["Tm", 0.6686, 0.1355, 0.934], ["O", 0.3157, 0.6736, 0.9621], ["O", 0.1294, 0.9863, 0.788], ["O", 0.8365, 0.1778, 0.963], ["Tm", 0.6876, 0.6622, 0.7574], ["Tm", 0.1153, 0.5997, 0.8653], ["Tm", 0.2949, 0.3812, 0.8676], ["Tm", 0.0863, 0.9541, 0.8622], ["O", 0.9267, 0.5014, 0.713], ["Tm", 0.3185, 0.8558, 0.9355], ["O", 0.498, 0.002, 0.9638], ["Tm", 0.3588, 0.0033, 0.6857], ["O", 0.2268, 0.576, 0.731], ["O", 0.8733, 0.8469, 0.8496], ["Hf", 0.2938, 0.1702, 0.8017], ["O", 0.671, 0.8344, 0.6541], ["Hf", 0.0418, 0.5463, 0.7507], ["O", 0.6088, 0.5026, 0.7182], ["Hf", 0.8396, 0.5135, 0.931], ["O", 0.3403, 0.6679, 0.6548], ["O", 0.1495, 0.321, 0.6541], ["Tm", 0.1558, 0.497, 0.9333], ["O", 0.3238, 0.1715, 0.9626], ["Tm", 0.5205, 0.8935, 0.8784], ["O", 0.8412, 0.6649, 0.963], ["Tm", 0.1246, 0.1408, 0.6855], ["Tm", 0.1891, 0.8148, 0.8002], ["O", 0.4377, 0.8982, 0.7115], ["O", 0.2997, 0.7102, 0.8986], ["O", 0.6586, 0.3467, 0.6539], ["O", 0.2353, 0.3277, 0.8006], ["Tm", 0.7893, 0.9047, 0.8125], ["Tm", 0.8465, 0.1894, 0.8664], ["Tm", 0.8595, 0.1083, 0.752], ["Tm", 0.0082, 0.7118, 0.6862], ["O", 0.9914, 0.502, 0.9633], ["O", 0.722, 0.0201, 0.9008], ["Hf", 0.0359, 0.917, 0.7442], ["Tm", 0.4548, 0.7821, 0.7473], ["O", 0.9983, 0.5266, 0.9065], ["O", 0.3699, 0.2855, 0.9024], ["O", 0.686, 0.2394, 0.7854], ["O", 0.3222, 0.1666, 0.6561], ["O", 0.7696, 0.5202, 0.7702], ["O", 0.2914, 0.3621, 0.7039], ["O", 0.8593, 0.8891, 0.7678], ["Tm", 0.6359, 0.9625, 0.6867], ["O", 0.9882, 0.9914, 0.6543], ["O", 0.5187, 0.5238, 0.6545], ["O", 0.6265, 0.7921, 0.7182], ["O", 0.6833, 0.3444, 0.9642], ["O", 0.1591, 0.9656, 0.7056], ["O", 0.4514, 0.0263, 0.9032], ["Tm", 0.4453, 0.6466, 0.8158], ["O", 0.8172, 0.1652, 0.6547], ["Tm", 0.8427, 0.8365, 0.9339], ["O", 0.9273, 0.3975, 0.8465], ["Tm", 0.1516, 0.171, 0.9313], ["O", 0.6351, 0.4088, 0.8447], ["O", 0.6839, 0.8395, 0.9618], ["Tm", 0.4821, 0.3531, 0.6839], ["O", 0.5834, 0.8628, 0.835], ["O", 0.0003, 0.0074, 0.9636], ["O", 0.8788, 0.7609, 0.7169], ["Tm", 0.0582, 0.364, 0.8107], ["Tm", 0.2127, 0.5039, 0.6828], ["O", 0.1653, 0.3388, 0.9629], ["Tm", 0.609, 0.3231, 0.7483], ["O", 0.1223, 0.327, 0.8994], ["Tm", 0.2729, 0.3896, 0.7515], ["O", 0.0073, 0.5016, 0.6569], ["O", 0.4014, 0.2724, 0.7641], ["O", 0.6288, 0.1205, 0.8532], ["O", 0.0496, 0.1126, 0.7324], ["O", 0.6558, 0.9531, 0.774], ["Tm", 0.7964, 0.3146, 0.6838], ["O", 0.2674, 0.1743, 0.8486], ["Tm", 0.5633, 0.0274, 0.8069], ["Tm", 0.5006, 0.343, 0.9403], ["O", 0.1063, 0.7626, 0.7526], ["O", 0.545, 0.2121, 0.7058], ["O", 0.5024, 0.509, 0.963]]}, "structure_after_r2scan": {"lattice_angstrom": [[9.228, 5.328, 0.0], [-9.228, 5.328, 0.0], [0.0, 0.0, 44.368]], "sites_fractional": [["Si", 0.0019, 0.5, 0.6169], ["Si", 0.1697, 0.833, 0.6171], ["Si", 0.995, 0.9954, 0.618], ["Si", 0.1627, 0.3294, 0.6181], ["Si", 0.3329, 0.6657, 0.6187], ["Si", 0.3289, 0.1642, 0.6182], ["Si", 0.5029, 0.5053, 0.6181], ["Si", 0.667, 0.8334, 0.6174], ["Si", 0.5023, 0.0, 0.6166], ["Si", 0.6637, 0.3345, 0.617], ["Si", 0.8365, 0.6664, 0.6173], ["Si", 0.8311, 0.1652, 0.6178], ["C", 0.1677, 0.6661, 0.6033], ["C", 0.3348, 0.0013, 0.6037], ["C", 0.1637, 0.1639, 0.604], ["C", 0.3323, 0.4984, 0.6045], ["C", 0.4993, 0.8314, 0.6036], ["C", 0.4962, 0.3335, 0.6043], ["C", 0.6698, 0.6681, 0.6035], ["C", 0.8319, 0.0001, 0.6034], ["C", 0.6667, 0.1684, 0.6032], ["C", 0.8337, 0.4992, 0.6035], ["C", 0.0017, 0.8327, 0.6035], ["C", 0.9986, 0.3318, 0.6036], ["Si", 0.1669, 0.6665, 0.5609], ["Si", 0.3335, 0.0004, 0.561], ["Si", 0.1661, 0.1662, 0.5612], ["Si", 0.333, 0.4996, 0.5615], ["Si", 0.4996, 0.8325, 0.5611], ["Si", 0.4987, 0.3331, 0.5612], ["Si", 0.6673, 0.667, 0.561], ["Si", 0.833, 0.0002, 0.561], ["Si", 0.6669, 0.1671, 0.5609], ["Si", 0.8335, 0.4999, 0.5609], ["Si", 0.0002, 0.8331, 0.561], ["Si", 0.9996, 0.3328, 0.561], ["C", 0.1667, 0.5, 0.5468], ["C", 0.3333, 0.8333, 0.5468], ["C", 0.1667, 1.0, 0.5468], ["C", 0.3333, 0.3333, 0.5468], ["C", 0.5, 0.6667, 0.5468], ["C", 0.5, 0.1667, 0.5468], ["C", 0.6667, 0.5, 0.5468], ["C", 0.8333, 0.8333, 0.5468], ["C", 0.6667, 1.0, 0.5468], ["C", 0.8333, 0.3333, 0.5468], ["C", 0.0, 0.6667, 0.5468], ["C", 0.0, 0.1667, 0.5468], ["Si", 0.1667, 0.5, 0.5042], ["Si", 0.3333, 0.8333, 0.5042], ["Si", 0.1667, 1.0, 0.5042], ["Si", 0.3333, 0.3333, 0.5042], ["Si", 0.5, 0.6667, 0.5042], ["Si", 0.5, 0.1667, 0.5042], ["Si", 0.6667, 0.5, 0.5042], ["Si", 0.8333, 0.8333, 0.5042], ["Si", 0.6667, 1.0, 0.5042], ["Si", 0.8333, 0.3333, 0.5042], ["Si", 0.0, 0.6667, 0.5042], ["Si", 0.0, 0.1667, 0.5042], ["C", 0.1667, 0.6667, 0.4899], ["C", 0.3333, 0.0, 0.4899], ["C", 0.1667, 0.1667, 0.4899], ["C", 0.3333, 0.5, 0.4899], ["C", 0.5, 0.8333, 0.4899], ["C", 0.5, 0.3333, 0.4899], ["C", 0.6667, 0.6667, 0.4899], ["C", 0.8333, 0.0, 0.4899], ["C", 0.6667, 0.1667, 0.4899], ["C", 0.8333, 0.5, 0.4899], ["C", 0.0, 0.8333, 0.4899], ["C", 0.0, 0.3333, 0.4899], ["Si", 0.1667, 0.6667, 0.4474], ["Si", 0.3333, 0.0, 0.4474], ["Si", 0.1667, 0.1667, 0.4474], ["Si", 0.3333, 0.5, 0.4474], ["Si", 0.5, 0.8333, 0.4474], ["Si", 0.5, 0.3333, 0.4474], ["Si", 0.6667, 0.6667, 0.4474], ["Si", 0.8333, 0.0, 0.4474], ["Si", 0.6667, 0.1667, 0.4474], ["Si", 0.8333, 0.5, 0.4474], ["Si", 0.0, 0.8333, 0.4474], ["Si", 0.0, 0.3333, 0.4474], ["C", 1.0, 0.5, 0.4333], ["C", 0.1667, 0.8333, 0.4333], ["C", 0.0, 0.0, 0.4333], ["C", 0.1667, 0.3333, 0.4333], ["C", 0.3333, 0.6667, 0.4333], ["C", 0.3333, 0.1667, 0.4333], ["C", 0.5, 0.5, 0.4333], ["C", 0.6667, 0.8333, 0.4333], ["C", 0.5, 1.0, 0.4333], ["C", 0.6667, 0.3333, 0.4333], ["C", 0.8333, 0.6667, 0.4333], ["C", 0.8333, 0.1667, 0.4333], ["Si", 1.0, 0.5, 0.3907], ["Si", 0.1667, 0.8333, 0.3907], ["Si", 0.0, 0.0, 0.3907], ["Si", 0.1667, 0.3333, 0.3907], ["Si", 0.3333, 0.6667, 0.3907], ["Si", 0.3333, 0.1667, 0.3907], ["Si", 0.5, 0.5, 0.3907], ["Si", 0.6667, 0.8333, 0.3907], ["Si", 0.5, 1.0, 0.3907], ["Si", 0.6667, 0.3333, 0.3907], ["Si", 0.8333, 0.6667, 0.3907], ["Si", 0.8333, 0.1667, 0.3907], ["C", 0.1667, 0.6667, 0.3764], ["C", 0.3333, 0.0, 0.3764], ["C", 0.1667, 0.1667, 0.3764], ["C", 0.3333, 0.5, 0.3764], ["C", 0.5, 0.8333, 0.3764], ["C", 0.5, 0.3333, 0.3764], ["C", 0.6667, 0.6667, 0.3764], ["C", 0.8333, 0.0, 0.3764], ["C", 0.6667, 0.1667, 0.3764], ["C", 0.8333, 0.5, 0.3764], ["C", 0.0, 0.8333, 0.3764], ["C", 0.0, 0.3333, 0.3764], ["H", 0.1667, 0.6667, 0.3523], ["H", 0.3333, 0.0, 0.3523], ["H", 0.1667, 0.1667, 0.3523], ["H", 0.3333, 0.5, 0.3523], ["H", 0.5, 0.8333, 0.3523], ["H", 0.5, 0.3333, 0.3523], ["H", 0.6667, 0.6667, 0.3523], ["H", 0.8333, 0.0, 0.3523], ["H", 0.6667, 0.1667, 0.3523], ["H", 0.8333, 0.5, 0.3523], ["H", 0.0, 0.8333, 0.3523], ["H", 0.0, 0.3333, 0.3523], ["Si", 0.9997, 0.5003, 0.0006], ["Si", 0.1632, 0.8334, 0.9995], ["Si", 0.9968, 0.9985, 0.0004], ["Si", 0.1669, 0.3332, 0.9999], ["Si", 0.3301, 0.6659, 0.9996], ["Si", 0.3315, 0.1654, 0.0004], ["Si", 0.5007, 0.5042, 0.9993], ["Si", 0.6679, 0.834, 0.9984], ["Si", 0.4989, 0.9987, 0.0013], ["Si", 0.6706, 0.3343, 0.0017], ["Si", 0.8343, 0.6658, 0.0002], ["Si", 0.8367, 0.168, 0.9996], ["C", 0.1653, 0.6675, 0.0141], ["C", 0.3321, 0.9997, 0.0141], ["C", 0.1656, 0.1661, 0.0139], ["C", 0.3329, 0.5007, 0.0136], ["C", 0.4993, 0.8315, 0.0134], ["C", 0.5006, 0.3341, 0.0134], ["C", 0.6679, 0.6677, 0.0137], ["C", 0.8324, 0.0004, 0.0142], ["C", 0.6674, 0.1659, 0.0142], ["C", 0.8345, 0.5007, 0.0148], ["C", 0.9986, 0.8331, 0.0143], ["C", 0.0015, 0.3346, 0.0141], ["Si", 0.1663, 0.6668, 0.0566], ["Si", 0.3328, 0.9997, 0.0567], ["Si", 0.1662, 0.1665, 0.0566], ["Si", 0.3332, 0.5003, 0.0564], ["Si", 0.4999, 0.8325, 0.0563], ["Si", 0.5, 0.3335, 0.0565], ["Si", 0.667, 0.6671, 0.0563], ["Si", 0.8329, 0.9998, 0.0565], ["Si", 0.6668, 0.1662, 0.0568], ["Si", 0.8337, 0.5004, 0.0571], ["Si", 0.9995, 0.8331, 0.0567], ["Si", 0.0004, 0.3335, 0.0566], ["C", 0.1667, 0.5, 0.0708], ["C", 0.3333, 0.8333, 0.0708], ["C", 0.1667, 1.0, 0.0708], ["C", 0.3333, 0.3333, 0.0708], ["C", 0.5, 0.6667, 0.0708], ["C", 0.5, 0.1667, 0.0708], ["C", 0.6667, 0.5, 0.0708], ["C", 0.8333, 0.8333, 0.0708], ["C", 0.6667, 1.0, 0.0708], ["C", 0.8333, 0.3333, 0.0708], ["C", 0.0, 0.6667, 0.0708], ["C", 0.0, 0.1667, 0.0708], ["Si", 0.1667, 0.5, 0.1135], ["Si", 0.3333, 0.8333, 0.1135], ["Si", 0.1667, 1.0, 0.1135], ["Si", 0.3333, 0.3333, 0.1135], ["Si", 0.5, 0.6667, 0.1135], ["Si", 0.5, 0.1667, 0.1135], ["Si", 0.6667, 0.5, 0.1135], ["Si", 0.8333, 0.8333, 0.1135], ["Si", 0.6667, 1.0, 0.1135], ["Si", 0.8333, 0.3333, 0.1135], ["Si", 0.0, 0.6667, 0.1135], ["Si", 0.0, 0.1667, 0.1135], ["C", 0.1667, 0.6667, 0.1277], ["C", 0.3333, 0.0, 0.1277], ["C", 0.1667, 0.1667, 0.1277], ["C", 0.3333, 0.5, 0.1277], ["C", 0.5, 0.8333, 0.1277], ["C", 0.5, 0.3333, 0.1277], ["C", 0.6667, 0.6667, 0.1277], ["C", 0.8333, 0.0, 0.1277], ["C", 0.6667, 0.1667, 0.1277], ["C", 0.8333, 0.5, 0.1277], ["C", 0.0, 0.8333, 0.1277], ["C", 0.0, 0.3333, 0.1277], ["Si", 0.1667, 0.6667, 0.1703], ["Si", 0.3333, 0.0, 0.1703], ["Si", 0.1667, 0.1667, 0.1703], ["Si", 0.3333, 0.5, 0.1703], ["Si", 0.5, 0.8333, 0.1703], ["Si", 0.5, 0.3333, 0.1703], ["Si", 0.6667, 0.6667, 0.1703], ["Si", 0.8333, 0.0, 0.1703], ["Si", 0.6667, 0.1667, 0.1703], ["Si", 0.8333, 0.5, 0.1703], ["Si", 0.0, 0.8333, 0.1703], ["Si", 0.0, 0.3333, 0.1703], ["C", 1.0, 0.5, 0.1843], ["C", 0.1667, 0.8333, 0.1843], ["C", 0.0, 0.0, 0.1843], ["C", 0.1667, 0.3333, 0.1843], ["C", 0.3333, 0.6667, 0.1843], ["C", 0.3333, 0.1667, 0.1843], ["C", 0.5, 0.5, 0.1843], ["C", 0.6667, 0.8333, 0.1843], ["C", 0.5, 1.0, 0.1843], ["C", 0.6667, 0.3333, 0.1843], ["C", 0.8333, 0.6667, 0.1843], ["C", 0.8333, 0.1667, 0.1843], ["Si", 1.0, 0.5, 0.227], ["Si", 0.1667, 0.8333, 0.227], ["Si", 0.0, 0.0, 0.227], ["Si", 0.1667, 0.3333, 0.227], ["Si", 0.3333, 0.6667, 0.227], ["Si", 0.3333, 0.1667, 0.227], ["Si", 0.5, 0.5, 0.227], ["Si", 0.6667, 0.8333, 0.227], ["Si", 0.5, 1.0, 0.227], ["Si", 0.6667, 0.3333, 0.227], ["Si", 0.8333, 0.6667, 0.227], ["Si", 0.8333, 0.1667, 0.227], ["C", 0.1667, 0.6667, 0.2412], ["C", 0.3333, 0.0, 0.2412], ["C", 0.1667, 0.1667, 0.2412], ["C", 0.3333, 0.5, 0.2412], ["C", 0.5, 0.8333, 0.2412], ["C", 0.5, 0.3333, 0.2412], ["C", 0.6667, 0.6667, 0.2412], ["C", 0.8333, 0.0, 0.2412], ["C", 0.6667, 0.1667, 0.2412], ["C", 0.8333, 0.5, 0.2412], ["C", 0.0, 0.8333, 0.2412], ["C", 0.0, 0.3333, 0.2412], ["H", 0.1667, 0.6667, 0.2653], ["H", 0.3333, 0.0, 0.2653], ["H", 0.1667, 0.1667, 0.2653], ["H", 0.3333, 0.5, 0.2653], ["H", 0.5, 0.8333, 0.2653], ["H", 0.5, 0.3333, 0.2653], ["H", 0.6667, 0.6667, 0.2653], ["H", 0.8333, 0.0, 0.2653], ["H", 0.6667, 0.1667, 0.2653], ["H", 0.8333, 0.5, 0.2653], ["H", 0.0, 0.8333, 0.2653], ["H", 0.0, 0.3333, 0.2653], ["Tm", 0.8069, 0.3995, 0.8114], ["O", 0.8464, 0.6665, 0.6547], ["O", 0.2404, 0.5029, 0.8411], ["O", 0.1809, 0.8334, 0.654], ["O", 0.0553, 0.5535, 0.8007], ["Tm", 0.5169, 0.1856, 0.8711], ["O", 0.3914, 0.7826, 0.7932], ["O", 0.1629, 0.8366, 0.9628], ["O", 0.7662, 0.6124, 0.9074], ["O", 0.4815, 0.5867, 0.7655], ["Tm", 0.7007, 0.5877, 0.8591], ["O", 0.1542, 0.7909, 0.8483], ["O", 0.0424, 0.3357, 0.7642], ["O", 0.492, 0.5498, 0.8632], ["Tm", 0.6988, 0.691, 0.6859], ["O", 0.6739, 0.305, 0.9092], ["O", 0.7659, 0.1763, 0.7176], ["O", 0.9536, 0.1126, 0.8319], ["O", 0.6678, 0.6295, 0.8103], ["O", 0.0335, 0.9689, 0.9048], ["O", 0.4056, 0.0395, 0.8148], ["O", 0.5107, 0.0009, 0.6533], ["Tm", 0.6695, 0.117, 0.9343], ["O", 0.3136, 0.6631, 0.9623], ["O", 0.1695, 0.0002, 0.7843], ["O", 0.8402, 0.1751, 0.9631], ["Tm", 0.7062, 0.6181, 0.7591], ["Tm", 0.1223, 0.5881, 0.8643], ["Tm", 0.2949, 0.355, 0.8687], ["Tm", 0.0915, 0.9464, 0.8619], ["O", 0.9875, 0.5065, 0.7092], ["Tm", 0.3202, 0.8396, 0.9361], ["O", 0.4957, 0.9956, 0.9639], ["Tm", 0.3579, 0.9916, 0.6857], ["O", 0.2476, 0.5717, 0.7348], ["O", 0.8796, 0.8051, 0.8504], ["Hf", 0.3319, 0.1742, 0.802], ["O", 0.6692, 0.8333, 0.6543], ["Hf", 0.0474, 0.5413, 0.7535], ["O", 0.6275, 0.4929, 0.7164], ["Hf", 0.8398, 0.5023, 0.9319], ["O", 0.3265, 0.6577, 0.6556], ["O", 0.1494, 0.3193, 0.6553], ["Tm", 0.1534, 0.4863, 0.9332], ["O", 0.3289, 0.1701, 0.9629], ["Tm", 0.5367, 0.8644, 0.8802], ["O", 0.8416, 0.6603, 0.9628], ["Tm", 0.1224, 0.1294, 0.686], ["Tm", 0.2131, 0.8154, 0.8006], ["O", 0.4498, 0.8983, 0.7131], ["O", 0.2993, 0.6824, 0.8992], ["O", 0.6592, 0.3426, 0.654], ["O", 0.2717, 0.3351, 0.8009], ["Tm", 0.8014, 0.8713, 0.8137], ["Tm", 0.8783, 0.1692, 0.871], ["Tm", 0.8544, 0.1172, 0.7527], ["Tm", 0.0153, 0.7088, 0.6853], ["O", 0.9944, 0.4987, 0.9631], ["O", 0.7359, 0.9879, 0.9037], ["Hf", 0.0402, 0.9048, 0.7448], ["Tm", 0.4767, 0.7751, 0.7472], ["O", 0.9965, 0.5194, 0.9053], ["O", 0.3613, 0.2602, 0.9035], ["O", 0.7246, 0.2069, 0.7849], ["O", 0.3192, 0.1589, 0.6562], ["O", 0.8173, 0.4832, 0.7643], ["O", 0.2877, 0.3457, 0.7058], ["O", 0.8775, 0.8256, 0.774], ["Tm", 0.6463, 0.9727, 0.6864], ["O", 0.9847, 0.9863, 0.6544], ["O", 0.5208, 0.5228, 0.655], ["O", 0.6548, 0.8162, 0.717], ["O", 0.6838, 0.3394, 0.964], ["O", 0.1575, 0.9529, 0.7054], ["O", 0.4628, 0.9987, 0.9023], ["Tm", 0.4541, 0.6144, 0.8158], ["O", 0.8204, 0.1649, 0.6553], ["Tm", 0.8326, 0.8294, 0.9332], ["O", 0.9351, 0.3658, 0.8461], ["Tm", 0.1516, 0.1553, 0.9331], ["O", 0.648, 0.3753, 0.8434], ["O", 0.6779, 0.8369, 0.9619], ["Tm", 0.4801, 0.3475, 0.6842], ["O", 0.5951, 0.8288, 0.8363], ["O", 0.9933, 0.9948, 0.9634], ["O", 0.8842, 0.7432, 0.7177], ["Tm", 0.0755, 0.342, 0.8125], ["Tm", 0.196, 0.4985, 0.6847], ["O", 0.1656, 0.331, 0.9625], ["Tm", 0.6345, 0.2789, 0.7455], ["O", 0.1054, 0.2995, 0.8983], ["Tm", 0.2891, 0.3989, 0.7517], ["O", 0.0055, 0.4995, 0.6545], ["O", 0.4683, 0.287, 0.7692], ["O", 0.6486, 0.0907, 0.8554], ["O", 0.0171, 0.0791, 0.7314], ["O", 0.6865, 0.9344, 0.7767], ["Tm", 0.8158, 0.3307, 0.6805], ["O", 0.2883, 0.1632, 0.8481], ["Tm", 0.5812, 0.0004, 0.8097], ["Tm", 0.5054, 0.3418, 0.9396], ["O", 0.1187, 0.7543, 0.7544], ["O", 0.5195, 0.1923, 0.7053], ["O", 0.5005, 0.5042, 0.9627]]}, "definitions": "The barrier for holes is the channel's valence edge less the insulator's, and that for electrons is the insulator's conduction edge less the channel's. By our own rule, the glass's valence edge passes over one filled level for every 20 anions, which in oxides usually puts it 0.2 to 0.7 eV under the highest, and with nitrogen can put it further. Its conduction edge passes over up to as many empty levels that are spread over fewer than ten atoms.", "run_times": ["r²SCAN and HSE06 on the channel's crystal in our DFT code (8 atoms): 8 s on 16 vCPUs (Intel Xeon).", "melt, quench and vibrations of the glass with PET-MAD, 6 runs (102 atoms): 2,178 to 2,396 s each on 4 vCPUs (AMD EPYC).", "r²SCAN relaxation of the glass in our DFT code, 6 runs (102 atoms): 205 to 801 s each on 16 vCPUs (Intel Xeon).", "levels of the glass in our DFT code, once with HSE06 and twice with dielectric-dependent PBE0, 6 runs (102 atoms): 375 to 832 s each on 16 vCPUs (Intel Xeon).", "melt and quench of the insulator on the channel with PET-MAD, 10 runs (272 atoms): 679 to 2,833 s each on 16 vCPUs (AMD EPYC, Intel Xeon).", "r²SCAN relaxation of the stack in our DFT code, 10 runs (368 atoms): 274 to 863 s each on 16 vCPUs (Intel Xeon)."]}